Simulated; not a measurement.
{"material": "amorphous SiO₂/largely crystalline HfO₂ with an oxide layer of 50% Lu and 50% Mo", "family": "dipole layers between amorphous silica and largely crystalline hafnia", "design": {"dopant": "Lu", "codopant": "Mo", "share": 50}, "added_cations_1e14_per_cm2": {"Lu": 3.63, "Mo": 3.63}, "method": "Learned potentials made this structure. NEP89 quenched the two films, and PET-MAD relaxed them, and then, with every mass set to 25 u, melted the middle of the stack at 5000 K, held it at 3200 K for 4.5 ps, cooled it to 1400 K in 9 ps and then to 100 K, and relaxed it. r²SCAN at 500 eV (PAW, Γ point, dipole correction) then relaxed it for up to 12 steps, towards 0.12 eV/Å. Atoms tagged 0 stayed where the potentials put them, and those tagged 2 moved as one body. The undoped stacks' and crystalline oxides' values were calculated beforehand in the DFT code, with the same PAW files. A threshold shift is the vacuum step of a blank, which is the same stack with a layer of HfO₂, less this stack's.", "check_against_measurements": "This method missed its check: for six elements, differences between mean shifts were 0.32 V off, where 0.25 was allowed and predicting no change gives 0.44. That supports a large change's direction, and not its size. The other quantities are unchecked. No measured shift was compared for Lu. No measured shift was compared for Mo.", "limits": "There is no silicon channel, gate metal or fixed charge, and the layer was put at the interface by hand. The potentials have no explicit long-range electrostatics. PET-MAD's energies favour large dipoles more than r²SCAN's do, so it probably exaggerates differences between layers. The slab's free faces can set its gap. The melt's height is fixed by an assumed volume for each oxide, which the added thickness mostly repeats.", "note": "This is one small glass. Its step scatters from glass to glass by 0.6 to 1.2 V, depending on the layer, so only the mean of many is a prediction. A state's shares are as the DFT code divides it among the atoms, and another division would give other shares.", "zero_of_the_shifts": "The blank only adds HfO₂ to HfO₂, which should shift nothing, yet its vacuum step lies 0.26 ± 0.05 V from that of the stack with no layer, for an unknown cause. So the zero of these shifts is unsure by about that much, and those from the blank were mostly more negative than the measured ones. This layer's mean shift is negative from the blank and positive from the stack with no layer, so the calculation doesn't show which way it moves a threshold.", "threshold_shift_of_all_cells_V": {"mean": -0.122, "standard_error": 0.081, "cells": 127, "mean_from_the_stack_with_no_layer": 0.147}, "r2SCAN": {"vacuum_step_hafnia_less_silica_eV": -1.749, "slab_gap_eV": 1.528, "highest_filled_state_shares": {"O": 0.91, "Si": 0.03, "Hf": 0.0, "Mo": 0.0, "Lu": 0.05}, "lowest_empty_state_shares": {"O": 0.37, "Si": 0.0, "Hf": 0.05, "Mo": 0.58, "Lu": 0.0}, "threshold_shift_V": 0.75, "largest_force_left_eV_per_angstrom": 0.114, "dopants": {"Lu": {"effective_coordination_number": 5.33, "oxygen_bond_angstrom": 2.206, "share_of_its_oxygens_on_Si": 0.36, "share_of_its_oxygens_on_Hf": 0.59}, "Mo": {"effective_coordination_number": 4.63, "oxygen_bond_angstrom": 1.829, "share_of_its_oxygens_on_Si": 0.16, "share_of_its_oxygens_on_Hf": 0.53}}, "Si_O_Si_bridges": 43, "oxygens_on_one_Si": 11, "O_O_bonds": 0}, "structure_from_the_learned_potentials": {"cell_angstrom": [10.5, 10.5, 30.0], "elements": "O O Si Si Si Si O Si O O O Si O O O O O O O O Si Si Si Si O O O O O O O Si O O O O O O Si O Si O O O Si Si Si Si O O Si Si Si O O O Si O O O O O O Si Si Si O O O O O O Hf O O O Hf O Hf O O Hf Hf O Hf O O O O Hf O Hf Hf O O O O O O O O O O O O O O O O Hf O O Hf Hf O Hf O O O O Hf Hf Hf O Hf Hf Hf Hf O O O O O O Hf O O O O Hf Hf O O Hf Mo Lu Mo O Lu O O Lu O O O O O Mo O O Lu O O Mo O O O O O O", "tags": "01000011111001110101001001000010001001101101101111101111101100010011000011211122222122212221112211222121211111121222211212121221121122211211212111111111111111111111111111", "positions_angstrom": [[1.488, 1.186, 6.95], [3.294, 1.482, 9.737], [5.208, 3.607, 6.294], [2.001, 6.512, 8.515], [0.108, 1.765, 7.644], [2.524, 10.424, 6.724], [1.99, 3.895, 10.593], [8.408, 6.705, 14.362], [1.97, 0.115, 17.576], [7.028, 9.497, 15.324], [5.621, 9.472, 12.927], [10.142, 4.735, 7.944], [2.964, 9.984, 8.243], [9.245, 7.795, 10.388], [4.641, 9.786, 10.388], [8.075, 5.173, 14.573], [0.076, 7.246, 5.15], [8.351, 5.35, 11.342], [6.92, 10.474, 6.162], [9.199, 9.762, 17.458], [5.449, 0.636, 6.496], [6.545, 5.991, 6.435], [4.639, 5.852, 11.667], [3.738, 6.014, 6.159], [5.057, 3.62, 7.91], [6.775, 3.819, 9.852], [7.717, 6.801, 5.68], [5.443, 2.107, 5.817], [2.614, 6.814, 5.326], [1.752, 9.341, 5.792], [2.254, 6.765, 10.052], [5.653, 4.68, 8.973], [9.348, 0.839, 7.135], [1.266, 7.563, 7.519], [7.088, 9.116, 10.811], [9.539, 5.99, 7.124], [3.376, 6.123, 7.744], [9.238, 7.169, 13.031], [2.593, 4.765, 16.094], [9.103, 8.836, 6.265], [5.601, 8.921, 11.392], [0.231, 1.787, 9.203], [10.342, 3.314, 7.164], [9.064, 7.352, 15.758], [8.28, 4.021, 10.402], [9.23, 7.217, 6.079], [2.393, 2.321, 10.824], [5.994, 8.73, 14.346], [4.683, 5.228, 10.128], [9.152, 4.418, 9.125], [10.066, 1.469, 10.636], [4.172, 0.146, 9.121], [1.882, 5.486, 11.064], [2.483, 8.019, 16.707], [1.099, 5.302, 15.781], [0.373, 5.845, 11.492], [9.418, 6.577, 11.532], [7.96, 9.428, 8.359], [1.019, 1.576, 11.436], [9.348, 10.499, 10.501], [6.523, 4.466, 5.868], [3.907, 4.44, 5.731], [3.986, 0.092, 5.976], [8.45, 9.206, 9.97], [1.427, 7.761, 5.902], [8.323, 10.082, 6.933], [5.457, 5.113, 12.794], [3.061, 5.72, 12.136], [5.176, 6.732, 5.968], [1.083, 5.178, 8.555], [6.45, 5.825, 8.086], [5.37, 0.556, 8.116], [7.428, 1.83, 20.694], [4.677, 6.122, 18.959], [7.461, 4.289, 23.027], [6.831, 7.321, 14.051], [5.408, 9.886, 19.357], [9.25, 5.773, 21.179], [7.462, 8.07, 24.406], [0.466, 6.823, 22.825], [3.962, 4.295, 23.037], [5.712, 5.405, 23.311], [3.96, 8.073, 24.412], [9.246, 8.353, 20.995], [5.712, 0.161, 23.319], [0.462, 4.294, 23.037], [9.211, 1.524, 24.799], [5.79, 3.105, 21.039], [2.21, 1.529, 24.806], [3.961, 2.825, 24.43], [5.712, 1.526, 24.797], [0.475, 7.04, 20.69], [7.492, 7.049, 20.689], [7.497, 5.72, 19.218], [2.212, 9.221, 24.843], [2.211, 3.973, 24.85], [2.265, 2.89, 20.932], [0.366, 5.837, 19.039], [9.208, 3.969, 24.848], [0.464, 9.548, 23.027], [3.954, 1.576, 22.844], [3.522, 2.449, 12.027], [2.21, 6.778, 24.79], [3.998, 3.445, 19.161], [7.46, 1.571, 22.841], [7.562, 0.085, 19.405], [7.5, 3.171, 19.173], [5.751, 5.74, 21.18], [8.072, 8.187, 18.923], [4.328, 7.146, 17.143], [6.286, 6.701, 16.573], [3.95, 6.824, 22.826], [7.492, 8.29, 16.846], [0.463, 8.071, 24.411], [5.714, 9.217, 24.838], [2.212, 0.167, 23.324], [7.462, 9.544, 23.02], [5.806, 8.301, 20.669], [2.183, 8.142, 20.958], [3.96, 9.548, 23.027], [2.08, 9.675, 19.555], [0.461, 2.824, 24.431], [4.094, 1.991, 20.784], [9.213, 6.774, 24.779], [0.47, 1.86, 20.741], [9.212, 5.405, 23.311], [2.211, 5.411, 23.315], [4.055, 7.125, 20.651], [5.708, 0.52, 21.205], [5.715, 3.971, 24.849], [3.738, 8.499, 19.102], [1.848, 0.305, 21.198], [5.71, 6.777, 24.777], [0.463, 1.576, 22.844], [7.461, 2.822, 24.427], [2.277, 5.646, 20.953], [9.216, 2.861, 21.037], [9.21, 9.214, 24.836], [0.365, 8.463, 19.093], [5.921, 4.478, 19.469], [9.213, 0.161, 23.32], [4.582, 8.476, 15.134], [7.46, 6.818, 22.823], [2.091, 4.4, 19.335], [9.172, 9.641, 19.597], [9.223, 4.359, 19.491], [0.213, 0.273, 16.908], [3.673, 0.46, 19.521], [3.03, 9.868, 15.742], [0.082, 0.452, 19.152], [2.556, 5.546, 17.706], [0.717, 6.865, 17.022], [8.963, 2.631, 11.004], [0.533, 3.199, 19.134], [9.229, 0.343, 21.161], [5.788, 3.678, 17.042], [5.087, 7.406, 11.429], [4.633, 2.404, 17.406], [3.983, 5.615, 15.737], [2.563, 3.881, 14.444], [6.0, 5.117, 14.812], [3.013, 3.24, 16.791], [5.702, 8.942, 17.65], [3.576, 2.587, 13.837], [0.732, 10.002, 15.422], [10.302, 1.864, 16.57], [5.152, 2.904, 14.493], [2.93, 1.041, 14.336], [5.587, 1.544, 18.73], [4.513, 0.964, 16.422]]}, "structure_after_r2SCAN": {"cell_angstrom": [10.5, 10.5, 30.0], "elements": "O O Si Si Si Si O Si O O O Si O O O O O O O O Si Si Si Si O O O O O O O Si O O O O O O Si O Si O O O Si Si Si Si O O Si Si Si O O O Si O O O O O O Si Si Si O O O O O O Hf O O O Hf O Hf O O Hf Hf O Hf O O O O Hf O Hf Hf O O O O O O O O O O O O O O O O Hf O O Hf Hf O Hf O O O O Hf Hf Hf O Hf Hf Hf Hf O O O O O O Hf O O O O Hf Hf O O Hf Mo Lu Mo O Lu O O Lu O O O O O Mo O O Lu O O Mo O O O O O O", "tags": "01000011111001110101001001000010001001101101101111101111101100010011000011211122222122212221112211222121211111121222211212121221121122211211212111111111111111111111111111", "positions_angstrom": [[1.488, 1.186, 6.95], [3.282, 1.49, 9.705], [5.208, 3.607, 6.294], [2.001, 6.512, 8.515], [0.108, 1.765, 7.644], [2.524, 10.424, 6.724], [1.967, 3.91, 10.588], [8.267, 6.729, 14.345], [1.644, 0.12, 17.413], [6.842, 9.541, 15.358], [5.557, 9.517, 12.902], [10.142, 4.735, 7.944], [2.964, 9.984, 8.243], [9.213, 7.794, 10.405], [4.614, 9.781, 10.385], [7.955, 5.197, 14.6], [0.076, 7.246, 5.15], [8.344, 5.336, 11.346], [6.92, 10.474, 6.162], [8.909, 9.938, 17.393], [5.449, 0.636, 6.496], [6.545, 5.991, 6.435], [4.626, 5.854, 11.662], [3.738, 6.014, 6.159], [5.057, 3.62, 7.91], [6.776, 3.814, 9.844], [7.717, 6.801, 5.68], [5.443, 2.107, 5.817], [2.614, 6.814, 5.326], [1.752, 9.341, 5.792], [2.238, 6.777, 10.052], [5.653, 4.68, 8.973], [9.348, 0.839, 7.135], [1.266, 7.563, 7.519], [7.065, 9.128, 10.806], [9.539, 5.99, 7.124], [3.376, 6.123, 7.744], [9.163, 7.154, 13.046], [2.392, 4.726, 15.9], [9.103, 8.836, 6.265], [5.579, 8.927, 11.382], [0.222, 1.78, 9.205], [10.342, 3.314, 7.164], [8.9, 7.381, 15.762], [8.279, 4.014, 10.397], [9.23, 7.217, 6.079], [2.381, 2.335, 10.781], [5.868, 8.772, 14.322], [4.682, 5.232, 10.127], [9.161, 4.419, 9.133], [10.064, 1.464, 10.639], [4.172, 0.146, 9.121], [1.863, 5.503, 11.066], [2.293, 8.017, 16.599], [0.964, 5.366, 15.455], [0.362, 5.881, 11.512], [9.39, 6.576, 11.542], [7.96, 9.428, 8.359], [1.026, 1.583, 11.43], [9.34, 10.494, 10.509], [6.523, 4.466, 5.868], [3.907, 4.44, 5.731], [3.986, 0.092, 5.976], [8.434, 9.209, 9.972], [1.427, 7.761, 5.902], [8.323, 10.082, 6.933], [5.436, 5.106, 12.792], [3.049, 5.735, 12.132], [5.176, 6.732, 5.968], [1.083, 5.178, 8.555], [6.45, 5.825, 8.086], [5.37, 0.556, 8.116], [7.031, 2.05, 20.527], [4.228, 6.332, 18.877], [7.142, 4.553, 22.923], [6.74, 7.39, 14.031], [5.118, 10.121, 19.182], [8.951, 6.023, 21.062], [7.142, 8.334, 24.302], [0.147, 7.087, 22.721], [3.642, 4.559, 22.933], [5.393, 5.67, 23.206], [3.64, 8.337, 24.308], [8.954, 8.616, 20.962], [5.392, 0.426, 23.215], [0.142, 4.558, 22.932], [8.892, 1.788, 24.695], [5.416, 3.31, 20.95], [1.891, 1.793, 24.702], [3.642, 3.089, 24.326], [5.392, 1.79, 24.692], [0.185, 7.3, 20.589], [7.182, 7.309, 20.594], [7.112, 5.972, 19.131], [1.892, 9.485, 24.739], [1.892, 4.238, 24.746], [1.915, 3.202, 20.86], [0.116, 6.096, 18.905], [8.888, 4.233, 24.744], [0.145, 9.812, 22.922], [3.634, 1.84, 22.739], [3.546, 2.472, 11.956], [1.891, 7.043, 24.686], [3.684, 3.615, 19.062], [7.141, 1.835, 22.737], [7.279, 0.217, 19.344], [7.148, 3.46, 19.083], [5.402, 5.987, 21.087], [7.885, 8.343, 18.872], [4.139, 7.154, 16.935], [6.099, 6.673, 16.496], [3.63, 7.088, 22.722], [7.275, 8.301, 16.854], [0.144, 8.335, 24.307], [5.394, 9.481, 24.734], [1.892, 0.431, 23.22], [7.142, 9.808, 22.916], [5.522, 8.535, 20.544], [1.863, 8.43, 20.886], [3.64, 9.812, 22.923], [1.792, 9.968, 19.462], [0.142, 3.088, 24.327], [3.684, 2.183, 20.684], [8.893, 7.038, 24.674], [0.126, 2.137, 20.63], [8.892, 5.669, 23.206], [1.892, 5.675, 23.211], [3.739, 7.42, 20.567], [5.301, 0.71, 21.081], [5.395, 4.235, 24.745], [3.451, 8.87, 19.112], [1.723, 0.662, 21.083], [5.39, 7.041, 24.673], [0.144, 1.84, 22.74], [7.142, 3.086, 24.323], [1.952, 5.931, 20.868], [8.862, 3.093, 20.892], [8.891, 9.478, 24.732], [0.081, 8.751, 19.073], [5.543, 4.711, 19.423], [8.894, 0.425, 23.216], [4.426, 8.501, 15.072], [7.14, 7.082, 22.719], [1.787, 4.641, 19.27], [8.929, 9.876, 19.545], [8.889, 4.631, 19.379], [-0.084, 0.333, 16.729], [3.327, 0.881, 19.145], [2.784, 9.884, 15.648], [-0.175, 0.702, 19.066], [2.232, 5.475, 17.49], [0.509, 6.856, 16.766], [8.962, 2.626, 11.003], [0.212, 3.455, 19.03], [8.966, 0.594, 21.059], [5.421, 3.673, 16.944], [5.082, 7.408, 11.437], [4.306, 2.406, 17.42], [3.815, 5.576, 15.62], [2.472, 3.799, 14.317], [5.889, 4.99, 14.822], [2.77, 3.198, 16.632], [5.474, 8.906, 17.635], [3.532, 2.517, 13.756], [0.439, 10.012, 15.267], [10.075, 1.931, 16.33], [5.11, 2.803, 14.412], [2.867, 0.947, 14.17], [5.486, 1.71, 18.72], [4.253, 0.908, 16.493]]}, "run_times": ["melt and quench of 2 cells with the learned potential PET-MAD, 64 runs (170 atoms): 2,502 to 6,261 s each on 4 vCPUs (AMD EPYC, Intel Xeon).", "r²SCAN relaxation, 128 runs (170 atoms): 121 to 1,230 s each on 16 vCPUs (AMD EPYC, Intel Xeon).", "HSE06 single point, 4 runs (170 atoms): 420 to 879 s each on 16 vCPUs (AMD EPYC)."]}